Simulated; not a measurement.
{"formula": "Rb2CuCl2F4", "space_group": "I4/mmm", "property": "orbital make-up of the electronic states", "method": {"name": "r²SCAN, with Löwdin's projections of the states", "program": "our DFT code", "known_error": "In our tests on 61 crystals, our DFT code and VASP agreed within 0.05 eV on a centre and 1 point on a share nine times in ten, but another choice of orbitals often changes a share by 10 to 60% of itself, and typically moves a centre by 0.1 eV, or by 0.3 for an early metal's d and 0.7 for a metal's p."}, "notes": ["Our DFT code projects the states on free atoms' orbitals, made orthogonal by Löwdin's method, and our own script averages over energy, so counts and shares are approximate.", "A shell's centre is the mean energy of the middle 80% of its filled states, over all its element's atoms, and its marks are the means around their 10% and 90% points. Its count includes its share of the bonds, so a formally empty shell has one too.", "What a shell has below the lowest energy that is counted, as in the 2s bands of N, O and F, is left out, so its count can be short.", "Energies are from the valence-band top, and states are counted down to −12 eV, or −17 for Rb 4p. A shell may have gaps between its marks, so its centre is a mean and needn't be a level. Weight in a distant band can pull a mark far out, and the centre too.", "The shares of the highest filled and the lowest empty state are means over any states that are degenerate with them. Those within 0.3 eV can differ, since a flatter band nearby can outweigh that state.", "The rest of the states lies in shells that aren't named, such as most elements' outer s, or in no orbital, as between the atoms. Most metals' empty p shells aren't projected on, so their neighbours' counts and shares take in part of that weight.", "These states are calculated without spin–orbit coupling, which would split Rb 4p.", "The remaining notes are on the crystal's structure and ground state.", "r²SCAN can choose the wrong magnetic order, or give one to a crystal that really has none."], "caution": "The crystal's structure or ground state is in some doubt; see the notes after the results.", "structure": {"cell": {"a": 6.751, "c": 7.328}, "sites": [["Rb", "4d", 0, 0.5, 0.25], ["Cu", "2a", 0, 0, 0], ["Cl", "4e", 0, 0, 0.3578], ["F", "8h", 0.1947, 0.1947, 0]], "relaxed_in": "r²SCAN", "starting_structure": "a calculated one from the Alexandria database"}, "values": {"filled_shells": {"Rb 4p": {"electrons_per_atom": 6.0, "centre_eV": -8.77, "lower_mark_eV": -9.1, "upper_mark_eV": -8.6}, "Cu 3d": {"electrons_per_atom": 9.0, "centre_eV": -2.45, "lower_mark_eV": -4.7, "upper_mark_eV": -0.9}, "Cl 3p": {"electrons_per_atom": 5.0, "centre_eV": -3.1, "lower_mark_eV": -6.3, "upper_mark_eV": -1.2}, "F 2p": {"electrons_per_atom": 5.7, "centre_eV": -2.66, "lower_mark_eV": -4.4, "upper_mark_eV": -1.2}}, "shares_within_0.3_eV_of_the_valence_band_top_percent": {"F 2p": 58, "Cu 3d": 39, "Cl 3p": 1, "the rest": 2}, "shares_within_0.3_eV_of_the_conduction_band_bottom_percent": {"Cl 3p": 81, "F 2p": 7, "Cu 3d": 3, "the rest": 10}, "shares_of_the_highest_filled_state_percent": {"F 2p": 58, "Cu 3d": 39, "Cl 3p": 1, "the rest": 2}, "shares_of_the_lowest_empty_state_percent": {"Cl 3p": 84, "F 2p": 6, "the rest": 10}}, "ground_state": {"method": "r²SCAN", "program": "our DFT code", "energy_above_hull_meV_per_atom": 71, "magnetic_order": "antiferromagnetic"}, "notes_on_the_results": {"notes": ["The highest energy at which Rb 4p holds most of the states is −8.39 eV, and the next band begins 1.90 eV above that.", "The remaining notes are on the crystal's structure and ground state.", "Without a U, the gap in r²SCAN of a compound with moments on an open d shell can be several times too narrow."]}, "run_times": {"this_property": ["Our DFT code, r²SCAN single point with density of states (18 atoms, 75 k-points, 600-point k-mesh for the density of states, spin-polarised): 90 s on 16 vCPUs (Intel Xeon)."]}}